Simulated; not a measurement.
{"formula": "K5ReO6", "space_group": "C2/m", "property": "effective masses", "method": {"name": "r²SCAN without spin–orbit coupling or phonons, as the bare bands' conductivity masses, averaged over each edge's carriers at 300 K", "program": "The DFT code and BoltzTraP2 26.3.1", "known_error": "We have no test on bands as narrow as its holes', whose masses depend strongly on the functional, and whose real carriers often hop as small polarons, while in our tests the electrons' masses of 12 semiconductors were 8% off HSE06's."}, "notes": ["A carrier's mass is the harmonic mean over directions.", "The distance to the next band is the least at one k-point, among the states within 0.1 eV of the edge.", "Spin–orbit coupling on its heavy atoms can change the masses markedly.", "Coordinates of k are in the reciprocal axes of the conventional cell.", "The remaining notes are on the crystal's structure and ground state.", "The gap in r²SCAN is typically 20 to 30% too narrow, by our tests."], "values": {"electron_mass_mₑ": 2.1, "electron_masses_by_direction_mₑ": {"at 5° from [101]": 1.6, "along b": 2.3, "at 7° from [10−1]": 2.6}, "electron_density_of_states_mass_mₑ": 3.1, "effective_density_of_conduction_states_at_300_K_per_cm3": 1.3e+20, "conduction_bottom_at": "zone-boundary point k = (0, 1, 0)", "distance_to_the_next_conduction_band_eV": 0.1, "hole_mass_mₑ": 11, "hole_masses_by_direction_mₑ": {"at 10° from the normal to the bc plane": 8.3, "at 10° from c": 9.1, "along b": 24}, "hole_density_of_states_mass_mₑ": 21, "effective_density_of_valence_states_at_300_K_per_cm3": 2.4e+21, "valence_top_at": "zone-boundary point k = (0, 1, 0.5)", "distance_to_the_next_valence_band_eV": 0.0}, "structure": {"cell": {"a": 6.337, "b": 10.846, "c": 6.166, "beta": 110.65}, "sites": [["K", "2a", 0, 0, 0], ["K", "4g", 0, 0.3322, 0], ["K", "4h", 0, 0.1662, 0.5], ["Re", "2d", 0, 0.5, 0.5], ["O", "4i", 0.3195, 0, 0.6875], ["O", "8j", 0.1868, 0.3763, 0.6921]], "relaxed_in": "r²SCAN", "starting_structure": "a calculated one, made by putting other elements into a structure from the Materials Project or the Crystallography Open Database and relaxing it with the learned potential PET-OMat"}, "ground_state": {"method": "r²SCAN", "program": "dft", "energy_above_hull_meV_per_atom": 0, "magnetic_order": "none"}, "run_times": {"this_property": ["r²SCAN single point with band energies, 5 runs (12 atoms, 60 k-points): from 6 s (bands at 217 k-points) to 21 s (bands at 320 k-points) on 16 vCPUs, summing to 64 s.", "r²SCAN single point with band energies (12 atoms, 60 k-points, bands at 1 k-point): 13 s on 4 vCPUs (Intel Xeon).", "BoltzTraP2, band interpolation and Boltzmann transport (12 atoms, 7 bands, 567 irreducible k-points): 8 s on 4 vCPUs (AMD EPYC).", "Together these used 18 vCPU-minutes."]}}